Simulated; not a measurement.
{"series": "Permittivity and gap: perovskite SrTiO₃ with 1 Y for Ti in 4 formula units, made neutral, in the lowest arrangement found, stress-free", "what_changes": "what makes it neutral", "about": "These values are gathered from the members' own records, and the series may have further members that aren't given here. A pair of members is compared in the methods that have both. The methods disagree on it if two put it in opposite orders, each by more than any stated margin, and it's otherwise too close to tell if one is within that margin. Signs are counted likewise. A percentage is null where the mean size is within the margin. Agreement between methods doesn't show that they're right.", "quantities": [{"quantity": "1000 over the mean static permittivity", "methods_and_checks": ["DFT in VASP at 0 K, in small ordered cells, from structures that the learned potential PET-MAD proposed. Each functional has its own relaxations. A ferroelectric cell's permittivity is that of one frozen domain. So a dopant or strain that makes it more polar can lower it here, and yet raise it at room temperature, by bringing the Curie point nearer. No such permittivity has a check against measurements. Of the checks against measurements that bear on such cells, r²SCAN+rVV10 passed 2 and missed 3, as the members' records say. It missed the check of changes with doping and alloying. A doped cell is one arrangement in one shape of cell, either of which can decide the sign of a change. Undoped SrTiO₃ is slightly ferroelectric here in r²SCAN+rVV10 and PBEsol, but not in the LDA, so a change that undoes this can raise its permittivity. The real crystal isn't polar even when cold, because of its ions' quantum motion, which is left out here."], "members": [{"member": "1 F for O", "note": "By formal charges, its ions' shifts give a polarisation in µC/cm² of 12.6 in r²SCAN+rVV10, 14.2 in PBEsol and 11.9 in the LDA. Its own record lists a doubt.", "r²SCAN+rVV10": 16.7, "PBEsol": 20.6, "LDA": 18.2}, {"member": "1 Nb for Ti", "note": "As the cell repeats, its added Y and Nb atoms form endless sheets of sites under 4 Å apart. By formal charges, its ions' shifts give a polarisation in µC/cm² of 20.2 in r²SCAN+rVV10, 23.3 in PBEsol and 20.1 in the LDA. Its own record lists a doubt.", "r²SCAN+rVV10": 25.5, "PBEsol": 24.7, "LDA": 21.7}, {"member": "1 Ta for Ti", "note": "As the cell repeats, its added Y and Ta atoms form endless sheets of sites under 4 Å apart. By formal charges, its ions' shifts give a polarisation in µC/cm² of 18.5 in r²SCAN+rVV10, 21 in PBEsol and 18.5 in the LDA. Its own record lists a doubt.", "r²SCAN+rVV10": 19.8, "PBEsol": 20.9, "LDA": 19.2}, {"member": "1 interstitial H", "note": "By formal charges, its ions' shifts give a polarisation in µC/cm² of 15.4 in r²SCAN+rVV10, 16.5 in PBEsol and 15 in the LDA. Its own record lists a doubt.", "r²SCAN+rVV10": 18.2, "PBEsol": 18.6, "LDA": 15.5}], "agreement": {"margin": 0.4, "all methods": {"on_each_member's_sign": {"agree": 4, "disagree": 0}, "on_each_pair's_order": {"agree": 4, "disagree": 1, "too_close_to_tell": 1}}, "PBEsol against r²SCAN+rVV10": {"on_each_member's_sign": {"agree": 4, "disagree": 0}, "on_each_pair's_order": {"agree": 4, "disagree": 1, "too_close_to_tell": 1}, "mean_difference": 1.15, "mean_absolute_difference_as_percent_of_the_mean_size": 7.7, "mean_absolute_difference_in_changes_between_members_as_percent_of_their_mean_size": 52.9}, "LDA against r²SCAN+rVV10": {"on_each_member's_sign": {"agree": 4, "disagree": 0}, "on_each_pair's_order": {"agree": 5, "disagree": 1}, "mean_difference": -1.4, "mean_absolute_difference_as_percent_of_the_mean_size": 10.7, "mean_absolute_difference_in_changes_between_members_as_percent_of_their_mean_size": 64.3}}}, {"quantity": "the permittivity between fields of ±1 MV/cm along the most polarisable axis", "methods_and_checks": ["DFT in VASP at 0 K, in small ordered cells, from structures that the learned potential PET-MAD proposed. Each functional has its own relaxations. Of the checks against measurements that bear on such cells, r²SCAN+rVV10 passed none and missed 1, as the members' records say. A doped cell is one arrangement in one shape of cell, either of which can decide the sign of a change."], "members": [{"member": "1 F for O", "note": "Its own record lists a doubt.", "r²SCAN+rVV10": 104.0, "PBEsol": 106.0, "LDA": 96.8}, {"member": "1 Nb for Ti", "note": "As the cell repeats, its added Y and Nb atoms form endless sheets of sites under 4 Å apart. Its own record lists a doubt.", "r²SCAN+rVV10": 46.2, "PBEsol": 49.2, "LDA": 163.0}, {"member": "1 Ta for Ti", "note": "As the cell repeats, its added Y and Ta atoms form endless sheets of sites under 4 Å apart. Its own record lists a doubt.", "r²SCAN+rVV10": 109.0, "PBEsol": 110.0, "LDA": 92.9}, {"member": "1 interstitial H", "note": "Its own record lists a doubt.", "r²SCAN+rVV10": 72.5, "PBEsol": 76.6, "LDA": 71.1}], "agreement": {"margin": 2.9, "all methods": {"on_each_member's_sign": {"agree": 4, "disagree": 0}, "on_each_pair's_order": {"agree": 2, "disagree": 4}}, "PBEsol against r²SCAN+rVV10": {"on_each_member's_sign": {"agree": 4, "disagree": 0}, "on_each_pair's_order": {"agree": 6, "disagree": 0}, "mean_difference": 2.52, "mean_absolute_difference_as_percent_of_the_mean_size": 3.0, "mean_absolute_difference_in_changes_between_members_as_percent_of_their_mean_size": 4.7}, "LDA against r²SCAN+rVV10": {"on_each_member's_sign": {"agree": 4, "disagree": 0}, "on_each_pair's_order": {"agree": 2, "disagree": 4}, "mean_difference": 23.0, "mean_absolute_difference_as_percent_of_the_mean_size": 42.7, "mean_absolute_difference_in_changes_between_members_as_percent_of_their_mean_size": 183.9}}}, {"quantity": "the gap, in eV", "methods_and_checks": ["DFT in VASP at 0 K, in small ordered cells, from structures that the learned potential PET-MAD proposed. Each functional has its own relaxations, but for the hybrids and any G₀W₀, which are on the r²SCAN+rVV10 structures. Of the checks against measurements that bear on such cells, HSE06 passed 1 and missed none, as the members' records say. A doped cell is one arrangement in one shape of cell, either of which can decide the sign of a change."], "members": [{"member": "1 F for O", "note": "Its own record lists a doubt.", "r²SCAN+rVV10": 2.67, "PBEsol": 2.38, "LDA": 2.23, "HSE06": 3.82, "dielectric-dependent hybrid": 4.14}, {"member": "1 Nb for Ti", "note": "As the cell repeats, its added Y and Nb atoms form endless sheets of sites under 4 Å apart. Its own record lists a doubt.", "r²SCAN+rVV10": 3.1, "PBEsol": 2.77, "LDA": 2.57, "HSE06": 4.27, "dielectric-dependent hybrid": 4.54}, {"member": "1 Ta for Ti", "note": "As the cell repeats, its added Y and Ta atoms form endless sheets of sites under 4 Å apart. Its own record lists a doubt.", "r²SCAN+rVV10": 3.14, "PBEsol": 2.81, "LDA": 2.61, "HSE06": 4.31, "dielectric-dependent hybrid": 4.6}, {"member": "1 interstitial H", "note": "Its own record lists a doubt.", "r²SCAN+rVV10": 2.4, "PBEsol": 2.01, "LDA": 1.82, "HSE06": 3.55, "dielectric-dependent hybrid": 3.83}], "agreement": {"margin": 0.02, "all methods": {"on_each_member's_sign": {"agree": 4, "disagree": 0}, "on_each_pair's_order": {"agree": 6, "disagree": 0}}, "PBEsol against r²SCAN+rVV10": {"on_each_member's_sign": {"agree": 4, "disagree": 0}, "on_each_pair's_order": {"agree": 6, "disagree": 0}, "mean_difference": -0.335, "mean_absolute_difference_as_percent_of_the_mean_size": 11.8, "mean_absolute_difference_in_changes_between_members_as_percent_of_their_mean_size": 11.3}, "LDA against r²SCAN+rVV10": {"on_each_member's_sign": {"agree": 4, "disagree": 0}, "on_each_pair's_order": {"agree": 6, "disagree": 0}, "mean_difference": -0.52, "mean_absolute_difference_as_percent_of_the_mean_size": 18.4, "mean_absolute_difference_in_changes_between_members_as_percent_of_their_mean_size": 15.8}, "HSE06 against r²SCAN+rVV10": {"on_each_member's_sign": {"agree": 4, "disagree": 0}, "on_each_pair's_order": {"agree": 6, "disagree": 0}, "mean_difference": 1.16, "mean_absolute_difference_as_percent_of_the_mean_size": 41.0, "mean_absolute_difference_in_changes_between_members_as_percent_of_their_mean_size": 3.0}, "dielectric-dependent hybrid against r²SCAN+rVV10": {"on_each_member's_sign": {"agree": 4, "disagree": 0}, "on_each_pair's_order": {"agree": 6, "disagree": 0}, "mean_difference": 1.45, "mean_absolute_difference_as_percent_of_the_mean_size": 51.3, "mean_absolute_difference_in_changes_between_members_as_percent_of_their_mean_size": 5.3}}}]}